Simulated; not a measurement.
{"formula": "Ba2AgZn3In4", "space_group": "P-4m2", "property": "Bader charges", "method": {"name": "r²SCAN, with Bader's analysis of the density", "program": "our DFT code", "known_error": "In our tests on over 100 crystals, our DFT code's and VASP's mean charges of an element differed by 0.01 e in the median, and by about 0.3 e at most, in perchlorates, where our DFT code's match a calculation with all the electrons."}, "notes": ["Sites are numbered by element in the order of the structure's list, and are given only where an element's atoms differ by 0.05 e or more.", "A Bader charge is not an oxidation state: in a salt it's usually smaller, and in an alloy it also counts how the atoms share the space.", "Our own script averages the atoms' charges, and gives any maximum of the density on a bond between two like atoms of a non-metal or metalloid to those atoms.", "Electrons between the atoms, as in an electride, count as an atom's unless the density has a maximum there."], "values": {"mean_charges_e": {"Ba": 1.24, "Ag": -0.56, "Zn": -0.34, "In": -0.23}, "charges_of_unlike_sites_e": {"Zn1": -0.23, "Zn2": -0.39}, "mean_basin_volumes_Å3": {"Ba": 28.2, "Ag": 25.0, "Zn": 22.1, "In": 27.8}}, "structure": {"cell": {"a": 4.767, "c": 11.398}, "sites": [["Ba", "2g", 0, 0.5, 0.2455], ["Ag", "1a", 0, 0, 0], ["Zn", "1b", 0.5, 0.5, 0], ["Zn", "2g", 0, 0.5, 0.6345], ["In", "1c", 0.5, 0.5, 0.5], ["In", "1d", 0, 0, 0.5], ["In", "2g", 0, 0.5, 0.8751]], "relaxed_in": "r²SCAN", "starting_structure": "a calculated one from the Alexandria database"}, "ground_state": {"method": "r²SCAN", "program": "our DFT code", "energy_above_hull_meV_per_atom": 55, "magnetic_order": "none"}, "run_times": {"this_property": ["Our DFT code, r²SCAN single point with Bader charges (10 atoms, 384 k-points): 47 s on 4 vCPUs (AMD EPYC)."]}}